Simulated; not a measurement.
{"formula": "Y3ScSb4", "space_group": "P2/c", "property": "electric field gradients and quadrupole couplings", "method": {"name": "r²SCAN+rVV10", "program": "dft", "known_error": "In our tests on 74 crystals, 83 quadrupole couplings of various elements lay typically 10% from the measured ones, and within 25% four times in five, though small ones can be far off."}, "notes": ["The gradients are for atoms at rest. Vzz is the tensor's principal value of largest size. A coupling is the size of eQVzz/h, for the isotope's tabulated quadrupole moment Q (Stone, IAEA, INDC(NDS)-0833, 2021). A site's number counts its element's sites in the structure's order.", "Spin–orbit coupling is left out, which can move the gradients at and beside Sb. In our tests it moved some heavy elements' by next to nothing, and Bi's in Bi₂Se₃ by over half."], "caution": "Some of these results are doubtful; see the notes after them.", "structure": {"cell": {"a": 7.479, "b": 8.636, "c": 7.482, "beta": 109.51}, "sites": [["Y", "2e", 0, 0.1244, 0.25], ["Y", "2e", 0, 0.626, 0.25], ["Y", "2f", 0.5, 0.3741, 0.25], ["Sc", "2f", 0.5, 0.8757, 0.25], ["Sb", "4g", 0.2545, 0.3698, 0.5053], ["Sb", "4g", 0.2603, 0.1195, 0.9996]], "relaxed_in": "r²SCAN+rVV10", "starting_structure": "a calculated one from the Alexandria database"}, "values": {"sites": {"Y1": {"Vzz_1e21_V_per_m2": 1.93, "asymmetry": 0.09}, "Y2": {"Vzz_1e21_V_per_m2": -1.84, "asymmetry": 0.0}, "Y3": {"Vzz_1e21_V_per_m2": -0.13, "asymmetry": 0.28}, "Sc": {"Vzz_1e21_V_per_m2": -0.02}, "Sb1": {"Vzz_1e21_V_per_m2": 3.7, "asymmetry": 0.07, "Vzz_axis": "along its bonds to Sc and Y", "isotope": "121Sb", "quadrupole_coupling_size_MHz": 48.6, "highest_NQR_line_MHz": 14.6}, "Sb2": {"Vzz_1e21_V_per_m2": -3.8, "asymmetry": 0.12, "Vzz_axis": "towards a neighbouring Y", "isotope": "121Sb", "quadrupole_coupling_size_MHz": 49.8, "highest_NQR_line_MHz": 14.9}}}, "ground_state": {"method": "r²SCAN+rVV10", "program": "dft", "energy_above_hull_meV_per_atom": 14, "magnetic_order": "none"}, "notes_on_the_results": {"notes": ["By Löwdin's projections, Sb1's p orbital along the axis of Vzz holds 1.34 electrons, and the two across it 1.34 each on average; Sb2's p orbital along the axis of Vzz holds 1.35 electrons, and the two across it 1.34 each on average. These counts move charge from anions to cations, so they compare only between sites with like neighbours, and to about 0.03 electron. In our tests an imbalance of under 0.2 electron followed the gradient poorly.", "At Y1, Y2, Y3 and Sc, a coarser mesh of k-points may change the gradient by up to a quarter, or by 0.04 × 10²¹ V/m² where it is small.", "At Sc the asymmetry comes out as 0.88, and 45Sc's coupling and highest NQR line as 0.092 and 0.018 MHz. Only Vzz is given as a value, and it shows only that the gradient is near zero, since in a metal so small a one may be mostly the k-mesh's noise.", "Where the asymmetry is near 1, Vzz's sign and axis say little."]}, "run_times": {"this_property": ["r²SCAN+rVV10 single point with electric field gradients, 2 runs (16 atoms): 10 s (192 k-points) and 35 s (432 k-points) on 16 vCPUs.", "r²SCAN+rVV10 single point (16 atoms, 192 k-points): 32 s on 16 vCPUs (Intel Xeon).", "Together these used 21 vCPU-minutes."]}}